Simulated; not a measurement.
{"formula": "Cr3AlB4", "space_group": "Pmmm", "property": "phonon spectrum", "method": {"name": "harmonic phonons by finite displacements in r²SCAN", "program": "The DFT code for the forces and phonopy 4.13 for the interpolation, with our own scripts for the force constants and sums", "known_error": "In our tests on crystals that r²SCAN makes magnetic metals, the highest optical frequency at Γ, without any longitudinal shift, was typically 4% from the measured one and at worst 19% (12 crystals), but it gave a stable ferromagnet (hcp Co) a large imaginary mode in two programs."}, "notes": ["The force constants are from frozen waves at 10 distinct wavevectors, on a superlattice that is at least 8 Å across.", "Its magnetic state has less symmetry than its space group, as has any distortion that comes with it, which can split modes, and where it makes two kinds of one named point, the softer is listed.", "The electrons are smeared by 0.15 eV, which weakens any anomaly that comes from the Fermi surface.", "On a superlattice under 10 Å across the displacements may be off by 5% or more, since it has few of the long waves on which they rest.", "The sums over the modes are given whether or not the crystal survives to each temperature, and leave out anharmonicity, thermal expansion, the electrons' part and the spins' part.", "The k-points can move a metal's low modes far: in our tests a denser mesh raised one by half in one metal, and made a large imaginary one real in another.", "An instability that the Fermi surface causes between the calculated wavevectors could be missed, as could a weak one to a uniform strain.", "The Debye temperature is that of a Debye spectrum with the same mean frequency, and can lie far from the usual one, which rests on the sound waves.", "The dispersion's lines are in the reciprocal axes of the conventional cell, and run from Γ up to the wave that doubles the primitive cell. A point with * is interpolated, which is least sure for the lowest branches, and can make a real mode imaginary. On a superlattice under 10 Å across, a low mode with * can be off by half or more, as one was in our test of HfVGe.", "Wavevectors q are in the reciprocal axes of the conventional cell.", "The remaining notes are on the crystal's structure and ground state.", "r²SCAN can give a metal moments that are too large, or that the real one lacks, and can choose the wrong order."], "caution": "Some of these results are doubtful; see the notes after them.", "values": {"has_imaginary_modes": false, "highest_frequency_cm-1": 948, "optical_frequencies_at_gamma_cm-1": [204, 206, 207, 225, 274, 285, 285, 293, 381, 486, 511, 516, 519, 539, 567, 583, 620, 750, 904, 914, 925], "frequencies_at_zone_boundary_cm-1": {"q = (0, 0, 1/2)": [102, 103, 133, 142, 157, 218, 236, 253, 284, 284, 288, 399, 486, 512, 516, 519, 533, 541, 582, 651, 746, 904, 913, 925], "q = (1/2, 0, 1/2)": [201, 236, 245, 256, 276, 284, 307, 310, 334, 341, 346, 383, 460, 486, 494, 586, 592, 611, 616, 624, 745, 893, 909, 915], "q = (1/2, 0, 0)": [210, 220, 239, 256, 279, 290, 304, 311, 331, 340, 347, 364, 459, 488, 534, 582, 586, 590, 615, 625, 746, 894, 909, 916], "q = (0, 1/2, 0)": [215, 239, 247, 250, 256, 266, 278, 296, 303, 319, 348, 365, 505, 515, 515, 539, 553, 573, 578, 755, 825, 842, 896, 947], "q = (0, 1/2, 1/2)": [216, 236, 245, 248, 257, 267, 277, 297, 301, 322, 348, 352, 514, 516, 543, 543, 547, 556, 570, 753, 824, 844, 898, 945], "q = (1/2, 1/2, 1/2)": [216, 254, 270, 284, 294, 307, 308, 310, 334, 352, 364, 366, 533, 538, 550, 565, 571, 597, 621, 730, 827, 829, 872, 931], "q = (1/2, 1/2, 0)": [218, 253, 269, 285, 294, 298, 307, 319, 336, 356, 364, 371, 500, 536, 564, 571, 572, 596, 622, 731, 827, 830, 872, 931]}, "dispersion_cm-1": {"(ζ, 0, 0)": {"ζ = 0": [0, 0, 0, 204, 206, 207, 225, 274, 285, 285, 293, 381, 486, 511, 516, 519, 539, 567, 583, 620, 750, 904, 914, 925], "ζ = 1/8*": [79, 84, 129, 219, 220, 222, 230, 266, 281, 293, 308, 379, 483, 513, 523, 530, 552, 562, 589, 615, 750, 903, 914, 922], "ζ = 1/4*": [153, 160, 218, 239, 240, 247, 256, 278, 292, 304, 330, 372, 475, 504, 549, 551, 556, 581, 602, 604, 749, 900, 914, 917], "ζ = 3/8*": [207, 210, 220, 252, 257, 290, 291, 298, 322, 328, 351, 357, 464, 494, 539, 578, 578, 588, 606, 619, 747, 896, 912, 915], "ζ = 1/2": [210, 220, 239, 256, 279, 290, 304, 311, 331, 340, 347, 364, 459, 488, 534, 582, 586, 590, 615, 625, 746, 894, 909, 916]}, "(0, ζ, 0)": {"ζ = 0": [0, 0, 0, 204, 206, 207, 225, 274, 285, 285, 293, 381, 486, 511, 516, 519, 539, 567, 583, 620, 750, 904, 914, 925], "ζ = 1/8*": [77, 90, 139, 208, 222, 227, 231, 274, 284, 289, 305, 381, 505, 515, 522, 534, 541, 567, 582, 620, 749, 890, 926, 929], "ζ = 1/4*": [144, 165, 222, 229, 242, 254, 255, 283, 291, 294, 326, 376, 520, 521, 525, 543, 546, 578, 583, 654, 758, 872, 924, 944], "ζ = 3/8*": [196, 216, 238, 243, 254, 268, 284, 290, 298, 309, 343, 369, 510, 518, 520, 541, 548, 575, 586, 720, 796, 854, 911, 948], "ζ = 1/2": [215, 239, 247, 250, 256, 266, 278, 296, 303, 319, 348, 365, 505, 515, 515, 539, 553, 573, 578, 755, 825, 842, 896, 947]}, "(0, 0, ζ)": {"ζ = 0": [0, 0, 0, 204, 206, 207, 225, 274, 285, 285, 293, 381, 486, 511, 516, 519, 539, 567, 583, 620, 750, 904, 914, 925], "ζ = 1/8*": [30, 31, 49, 189, 195, 219, 232, 269, 285, 285, 293, 384, 486, 511, 516, 519, 539, 561, 583, 626, 750, 904, 914, 925], "ζ = 1/4*": [59, 60, 96, 169, 176, 228, 242, 254, 285, 285, 291, 390, 486, 511, 516, 519, 540, 548, 583, 638, 749, 904, 913, 925], "ζ = 3/8*": [86, 87, 136, 148, 156, 232, 234, 250, 284, 284, 289, 396, 486, 512, 516, 519, 537, 541, 583, 648, 747, 904, 913, 925], "ζ = 1/2": [102, 103, 133, 142, 157, 218, 236, 253, 284, 284, 288, 399, 486, 512, 516, 519, 533, 541, 582, 651, 746, 904, 913, 925]}}, "density_of_states": {"bin_width_cm-1": 50, "percent_of_modes": [0, 0, 1, 3, 11, 17, 12, 6, 0, 2, 13, 12, 5, 1, 3, 2, 2, 4, 8]}, "mean_frequency_cm-1": 473, "mean_frequency_by_element_cm-1": {"Cr": 285, "Al": 317, "B": 652}, "debye_temperature_of_the_mean_frequency_K": 907, "widest_gap_cm-1": 60, "branch_groups": [{"branches": 12, "range_cm-1": [0, 399], "kinetic_energy_percent": {"Cr": 72, "Al": 23}}, {"branches": 12, "range_cm-1": [459, 948], "kinetic_energy_percent": {"B": 95}}], "zero_point_energy_meV_per_atom": 87.9, "vibrational_free_energy_meV_per_atom": {"50 K": 88, "100 K": 88, "200 K": 83, "298 K": 73, "600 K": 11, "1000 K": -124}, "vibrational_entropy_J_per_K_mol_atoms": {"50 K": 0.1, "100 K": 1.5, "200 K": 6.9, "298 K": 12.6, "600 K": 26.3, "1000 K": 38.1}, "isochoric_heat_capacity_J_per_K_mol_atoms": {"50 K": 0.6, "100 K": 4.2, "200 K": 11.8, "298 K": 16.5, "600 K": 22.1, "1000 K": 23.8}, "isochoric_specific_heat_at_298_K_J_per_g_K": 0.583, "mean_on_site_force_constant_N_per_m": {"Cr": 270, "Al": 173, "B": 291}, "rms_displacement_along_one_axis_at_298_K_Å": {"Cr": 0.05, "Al": 0.062, "B": 0.059}, "rms_displacement_along_one_axis_at_0_K_Å": {"Cr": 0.035, "Al": 0.046, "B": 0.051}, "rms_displacement_by_axis_at_298_K_Å": {"Cr": {"a": 0.048, "b": 0.05, "c": 0.051}, "Al": {"a": 0.068, "b": 0.065, "c": 0.052}, "B": {"a": 0.063, "b": 0.055, "c": 0.058}}}, "structure": {"cell": {"a": 2.971, "b": 2.923, "c": 8.041}, "sites": [["Cr", "1a", 0, 0, 0], ["Cr", "2r", 0, 0.5, 0.2988], ["Al", "1d", 0.5, 0, 0.5], ["B", "2s", 0.5, 0, 0.2226], ["B", "2t", 0.5, 0.5, 0.1075]], "relaxed_in": "r²SCAN", "starting_structure": "a measured one from the Crystallography Open Database"}, "ground_state": {"method": "r²SCAN", "program": "dft", "energy_above_hull_meV_per_atom": 0, "magnetic_order": "antiferromagnetic", "kind_of_order_is_decided_in_this_method": false}, "notes_on_the_results": {"notes": ["The zone's boundary is listed only where a wave doubles the cell. The softest mode there has 77% of its kinetic energy on Cr and 23% on B, and moves the atoms mostly along b. Cr moves furthest.", "It's calculated as a metal, without LO–TO splitting, so if the real crystal has a gap, the top of each band of modes may be too low.", "The forces are those of its calculated antiferromagnetic order at 0 K.", "The remaining notes are on the crystal's structure and ground state.", "The magnetic order is undecided, since the lowest states are too close to rank with confidence.", "In its magnetic order, a distortion shifts atoms by up to 0.02 Å, which is averaged out in the structure that is given."]}, "run_times": {"this_property": ["r²SCAN single point, 94 runs (spin-polarised): from 23 s (16 atoms, 768 k-points) to 11 min (64 atoms, 192 k-points) on 16 vCPUs, summing to 6.0 h.", "phonopy, phonon spectrum and thermal properties from given force constants (8 atoms): 2 s on 4 vCPUs (AMD EPYC).", "phonopy, phonon density of states from given force constants (8 atoms): 2 s on 4 vCPUs (AMD EPYC).", "phonopy, phonon dispersion from given force constants (8 atoms): 2 s on 4 vCPUs (AMD EPYC).", "Together these used 96 vCPU-hours."]}}